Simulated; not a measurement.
{"formula": "Ga2Se2S", "space_group": "Cc", "property": "electric field gradients and quadrupole couplings", "method": {"name": "r²SCAN", "program": "dft", "known_error": "In our tests on 74 crystals, 83 quadrupole couplings of various elements lay typically 10% from the measured ones, and within 25% four times in five, though small ones can be far off."}, "notes": ["The gradients are for atoms at rest. Vzz is the tensor's principal value of largest size. A coupling is the size of eQVzz/h, for the isotope's tabulated quadrupole moment Q (Stone, IAEA, INDC(NDS)-0833, 2021). A site's number counts its element's sites in the structure's order.", "The remaining notes are on the crystal's structure and ground state.", "The gap in r²SCAN is typically 20 to 30% too narrow, by our tests."], "structure": {"cell": {"a": 11.568, "b": 6.802, "c": 7.22, "beta": 120.88}, "sites": [["Ga", "4a", 0, 0.061, 0], ["Ga", "4a", 0.1659, 0.4024, 0.4962], ["Se", "4a", 0.0278, 0.4108, 0.1043], ["Se", "4a", 0.209, 0.0944, 0.6601], ["S", "4a", 0.3668, 0.4253, 0.1241]], "relaxed_in": "r²SCAN", "starting_structure": "a calculated one from the Open Quantum Materials Database"}, "values": {"sites": {"Ga1": {"Vzz_1e21_V_per_m2": -5.42, "asymmetry": 0.18, "Vzz_axis": "towards a neighbouring Se", "isotope": "69Ga", "quadrupole_coupling_size_MHz": 22.4, "highest_NQR_line_MHz": 11.3}, "Ga2": {"Vzz_1e21_V_per_m2": -4.97, "asymmetry": 0.46, "Vzz_axis": "towards a neighbouring Se", "isotope": "69Ga", "quadrupole_coupling_size_MHz": 20.5, "highest_NQR_line_MHz": 10.6}, "Se1": {"Vzz_1e21_V_per_m2": -19.7, "asymmetry": 0.15}, "Se2": {"Vzz_1e21_V_per_m2": -34.3, "asymmetry": 0.43}, "S": {"Vzz_1e21_V_per_m2": -10.8, "asymmetry": 0.15, "isotope": "33S", "quadrupole_coupling_size_MHz": 18.1, "highest_NQR_line_MHz": 9.06}}}, "ground_state": {"method": "r²SCAN", "program": "dft", "energy_above_hull_meV_per_atom": 8, "magnetic_order": "none"}, "notes_on_the_results": {"notes": ["By Löwdin's projections, Ga1's p orbital along the axis of Vzz holds 0.59 electrons, and the two across it 0.54 each on average; Ga2's p orbital along the axis of Vzz holds 0.59 electrons, and the two across it 0.55 each on average. These counts move charge from anions to cations, so they compare only between sites with like neighbours, and to about 0.03 electron. In our tests an imbalance of under 0.2 electron followed the gradient poorly."]}, "run_times": {"this_property": ["r²SCAN single point with electric field gradients (10 atoms, 160 k-points): 27 s on 4 vCPUs (AMD EPYC).", "r²SCAN single point (10 atoms, 160 k-points): 37 s on 4 vCPUs (AMD EPYC).", "Together these used 4.3 vCPU-minutes."]}}